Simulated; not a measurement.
{"material": "amorphous Hf₉₄Nb₆ oxide", "family": "optical oxide films and glasses", "design": {"base": "Hf", "second": "Nb", "second_percent": 6, "third": null, "third_percent": 0, "fourth": null, "fourth_percent": 0}, "nominal_atomic_percent": {"Hf": 31.02, "Nb": 1.98, "O": 67.0}, "method": "One cell of this glass, which learned potentials quenched from the melt and DFT then relaxed. One cell's values scatter about the glass's. Springs kept the hot anions from pairing. So fast a quench leaves more disorder than a real glass has, and the composition may really crystallise or unmix. VASP then calculated the cells in r²SCAN+rVV10 at one k-point, without spin. A cell counts as relaxed if no force is over 0.15 eV/Å. A learned potential proposes how the ions follow a strain or a field, and directions in which it slides are pinned. That can leave one cell's modulus a fifth too high. The moduli are Voigt's averages, an upper bound. Neighbours are counted within 1.32 times the cation's usual distance to its three nearest anions, and their means are over the cations. The mean bond length averages each kind of bond's median. The formation energy is from the elements' crystals and molecules, whose runs had their own cutoff and k-meshes, with no correction. The electrons' responses are plain r²SCAN's. The spectrum is of independent electrons on a finer mesh, with the empty bands raised by HSE06's shift. Tauc's line is fitted where α is 30,000 to 200,000 per cm, and no gap is given where it ends well below the cells' lowest transitions. The index is at 633 nm, from ε∞ in a finite field, with that spectrum's dispersion.", "check_against_measurements": {"summary": "Against measurements on dense films and bulk glasses of oxides and oxynitrides, this method's mean error, and its root-mean-square error in a change, were: density 1% low and 5% (45 cases); Young's modulus 18% low and 21% (29 cases); index 1% high and 3% (34 cases); dielectric constant κ 3% low and 37% (76 cases); Tauc gap 13% low and 23% (31 cases, and 1 with no value). Over amorphous materials of all sorts, they were 1% high and 2% for 50 bond lengths, and 1% high and 13% for 53 coordination numbers. No formation energy or thermal conductivity was compared.", "properties": {"density": {"bar": "met", "least_change_taken_as_resolved": "12%"}, "Young's modulus": {"bar": "missed, with an error in a change of 21% (23% among films), against a bar of 11% and 64% for predicting no change", "least_change_taken_as_resolved": "26%"}, "refractive index": {"bar": "missed, with an error in a change of 4.1% among films, against a bar of 3.5% and 19% for predicting no change", "least_change_taken_as_resolved": "7%"}, "dielectric constant κ": {"bar": "missed, with an error in a change of 37% (45% among films), against a bar of 15% and 90% for predicting no change", "least_change_taken_as_resolved": "57%"}, "Tauc gap": {"bar": "missed, with an error in a change of 23%, against a bar of 9% and 39% for predicting no change", "least_change_taken_as_resolved": "26%"}, "mean bond length": {"bar": "missed, with an error in a change of 2.7% among films, against a bar of 2% and 22% for predicting no change", "least_change_taken_as_resolved": "4%"}, "mean coordination number": {"bar": "missed, with an error in a change of 13% (15% among films), against a bar of 10% and 69% for predicting no change", "least_change_taken_as_resolved": "17%"}}}, "atoms_in_the_cell": {"Hf": 31, "Nb": 2, "O": 67}, "density_g_per_cm3": 9.345, "youngs_modulus_gpa": 169.578, "mean_coordination": 6.455, "mean_bond_length_angstrom": 2.103, "formation_energy_ev_per_atom": -3.683, "bulk_modulus_gpa": 155.726, "shear_modulus_gpa": 64.307, "failures": [], "structure_from_the_learned_potential": {"cubic_cell_side_angstrom": 10.67, "positions_angstrom": {"Hf": [[9.928, 2.615, 1.3], [7.609, 9.386, 0.935], [8.868, 8.032, 8.641], [6.337, 3.218, 6.47], [4.797, 9.337, 9.246], [0.814, 2.116, 8.78], [4.687, 5.559, 3.768], [0.316, 5.217, 8.372], [7.159, 10.23, 6.328], [5.933, 6.795, 0.569], [1.557, 5.073, 3.609], [10.132, 10.48, 3.427], [7.432, 1.667, 3.676], [2.049, 1.429, 3.846], [4.735, 1.852, 9.075], [2.389, 8.561, 2.696], [9.126, 4.638, 4.063], [5.033, 0.495, 1.752], [2.875, 4.321, 0.577], [9.713, 1.737, 6.241], [5.533, 8.714, 3.792], [10.434, 6.341, 0.867], [8.018, 1.09, 9.49], [1.172, 9.023, 10.307], [2.206, 1.126, 0.56], [5.821, 6.824, 7.067], [0.658, 7.506, 5.816], [6.485, 3.646, 1.193], [3.288, 6.567, 8.864], [8.076, 4.388, 9.057], [3.152, 4.021, 6.3]], "Nb": [[8.491, 7.695, 3.69], [3.484, 10.002, 6.412]], "O": [[2.14, 3.275, 4.666], [9.888, 4.788, 10.293], [8.04, 3.496, 2.679], [7.398, 8.817, 4.803], [2.365, 9.832, 1.079], [8.046, 2.944, 0.083], [0.042, 5.454, 5.13], [6.802, 5.139, 10.383], [1.503, 6.566, 7.466], [5.206, 4.082, 5.099], [3.142, 0.845, 5.373], [5.541, 8.936, 0.518], [9.75, 3.335, 7.937], [4.487, 2.751, 7.259], [1.198, 0.224, 9.677], [5.404, 7.264, 9.212], [2.876, 8.418, 9.585], [4.197, 0.422, 10.518], [0.83, 8.031, 1.385], [10.074, 8.387, 7.152], [4.831, 3.118, 0.1], [4.068, 9.903, 3.065], [1.483, 7.159, 3.849], [3.61, 0.112, 8.096], [6.883, 7.819, 2.427], [5.948, 5.339, 2.138], [1.39, 5.49, 1.558], [5.443, 7.006, 5.096], [0.124, 1.486, 4.549], [9.902, 1.672, 10.047], [6.11, 0.083, 8.466], [2.073, 8.906, 6.01], [6.594, 10.419, 2.882], [4.184, 5.509, 7.44], [4.156, 7.388, 2.846], [6.851, 5.016, 7.381], [5.832, 2.196, 2.548], [8.888, 1.134, 2.369], [4.27, 8.287, 7.443], [9.988, 8.533, 4.485], [8.664, 0.344, 4.941], [6.817, 0.588, 0.392], [5.224, 9.744, 5.604], [6.819, 2.649, 8.522], [8.322, 3.145, 5.296], [1.432, 10.038, 3.676], [8.5, 0.653, 7.479], [9.301, 6.217, 2.517], [9.124, 9.117, 2.219], [3.291, 1.633, 2.199], [3.371, 4.515, 2.562], [1.871, 5.317, 9.687], [8.028, 6.187, 4.714], [7.815, 7.559, 10.623], [10.625, 3.822, 2.914], [3.032, 5.573, 5.005], [1.565, 3.782, 7.534], [7.192, 8.37, 7.448], [2.783, 2.382, 9.51], [9.062, 6.014, 8.202], [8.715, 9.812, 9.862], [6.442, 1.388, 5.555], [1.19, 2.992, 0.516], [4.032, 5.923, 0.074], [0.616, 1.075, 1.988], [0.635, 1.117, 7.167], [10.586, 7.473, 9.769]]}}, "structure_relaxed_by_dft": {"cubic_cell_side_angstrom": 10.646, "positions_angstrom": {"Hf": [[9.895, 2.615, 1.298], [7.594, 9.367, 0.943], [8.854, 8.016, 8.62], [6.321, 3.208, 6.456], [4.782, 9.317, 9.233], [0.819, 2.137, 8.771], [4.66, 5.552, 3.764], [0.312, 5.237, 8.354], [7.139, 10.203, 6.317], [5.912, 6.775, 0.574], [1.544, 5.056, 3.584], [10.11, 10.456, 3.431], [7.42, 1.651, 3.669], [2.043, 1.435, 3.827], [4.734, 1.846, 9.058], [2.376, 8.545, 2.68], [9.099, 4.629, 4.072], [5.023, 0.503, 1.738], [2.857, 4.31, 0.563], [9.69, 1.732, 6.238], [5.515, 8.699, 3.781], [10.386, 6.338, 0.861], [8.008, 1.076, 9.469], [1.152, 9.013, 10.272], [2.196, 1.121, 0.562], [5.811, 6.801, 7.047], [0.671, 7.487, 5.786], [6.479, 3.647, 1.206], [3.278, 6.562, 8.835], [8.054, 4.371, 9.038], [3.146, 4.012, 6.285]], "Nb": [[8.47, 7.671, 3.689], [3.475, 9.993, 6.401]], "O": [[2.137, 3.271, 4.656], [9.856, 4.774, 10.276], [8.033, 3.479, 2.679], [7.376, 8.801, 4.792], [2.348, 9.807, 1.065], [8.02, 2.929, 0.081], [0.041, 5.432, 5.14], [6.786, 5.129, 10.369], [1.519, 6.562, 7.444], [5.195, 4.072, 5.081], [3.15, 0.853, 5.35], [5.539, 8.912, 0.518], [9.729, 3.325, 7.92], [4.475, 2.751, 7.252], [1.192, 0.235, 9.651], [5.388, 7.246, 9.19], [2.861, 8.408, 9.558], [4.186, 0.408, 10.492], [0.812, 8.014, 1.373], [10.069, 8.374, 7.135], [4.845, 3.098, 0.104], [4.051, 9.887, 3.046], [1.466, 7.132, 3.815], [3.597, 0.128, 8.087], [6.872, 7.799, 2.421], [5.939, 5.335, 2.151], [1.364, 5.468, 1.535], [5.426, 6.996, 5.078], [0.122, 1.484, 4.546], [9.877, 1.667, 10.03], [6.098, 0.08, 8.436], [2.085, 8.88, 5.96], [6.584, 10.388, 2.865], [4.177, 5.501, 7.412], [4.144, 7.372, 2.823], [6.832, 5.002, 7.368], [5.83, 2.19, 2.543], [8.865, 1.111, 2.345], [4.261, 8.276, 7.424], [9.973, 8.509, 4.48], [8.645, 0.335, 4.933], [6.794, 0.58, 0.379], [5.206, 9.731, 5.583], [6.815, 2.632, 8.494], [8.3, 3.134, 5.302], [1.432, 10.017, 3.665], [8.49, 0.632, 7.465], [9.275, 6.187, 2.531], [9.106, 9.088, 2.229], [3.293, 1.644, 2.183], [3.345, 4.508, 2.554], [1.868, 5.303, 9.66], [8.004, 6.172, 4.735], [7.825, 7.533, 10.615], [10.603, 3.802, 2.917], [3.013, 5.573, 4.998], [1.568, 3.785, 7.528], [7.178, 8.341, 7.437], [2.791, 2.392, 9.511], [9.021, 6.003, 8.192], [8.724, 9.781, 9.851], [6.425, 1.379, 5.538], [1.17, 2.979, 0.498], [4.024, 5.906, 0.078], [0.626, 1.086, 1.998], [0.647, 1.122, 7.161], [10.584, 7.425, 9.719]]}}, "run_times": ["melt and quench on the learned potential PET-MAD-S 1.6, 4 runs (100 atoms): 3,300 to 4,284 s each on 4 vCPUs (Intel Xeon).", "r²SCAN+rVV10 relaxation in VASP, 6 runs (100 atoms): 268 to 524 s each on 16 vCPUs (AMD EPYC, Intel Xeon).", "r²SCAN response to a field in VASP, 4 runs (100 atoms): 1,040 to 2,242 s each on 16 vCPUs (AMD EPYC, Intel Xeon).", "r²SCAN+rVV10 force constants in VASP, 4 runs (100 atoms): 522 to 935 s each on 16 vCPUs (AMD EPYC, Intel Xeon).", "r²SCAN+rVV10 elastic constants in VASP, 6 runs (100 atoms): 905 to 1,757 s each on 16 vCPUs (AMD EPYC, Intel Xeon).", "HSE06 levels in VASP, 4 runs (100 atoms): 203 to 335 s each on 16 vCPUs (AMD EPYC, Intel Xeon).", "r²SCAN optical spectrum in VASP, 4 runs (100 atoms): 559 to 708 s each on 16 vCPUs (AMD EPYC, Intel Xeon).", "melt and quench on the learned potential PET-MAD-S 1.6 (with VASP's single points, to correct its pressure), 2 runs (100 atoms): 9,085 to 9,542 s each on 4 vCPUs (AMD EPYC)."]}